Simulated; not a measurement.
{"formula": "K2S2", "space_group": "P6_3/mmc", "property": "refractive index and optical absorption", "method": {"name": "r²SCAN+rVV10 by independent particles, moved to HSE06's gap, without excitons, local fields, phonons or spin–orbit coupling", "program": "dft", "known_error": "In our tests on 54 crystals with direct gaps over 1.2 eV, it missed the refractive index measured below the gap by 3% on average, while Abbe numbers were about a quarter too high, and absorption near the edge was often only half the measured."}, "notes": ["Local fields, which are strong in a molecule or a molecular ion, would lower the index most along its bonds, and can halve the birefringence.", "The onsets share the error of HSE06's gap. In our tests on 150 semiconductors to which it gave 1 to 4 eV, HSE06 missed the measured gap by 0.3 eV on average, and was up to about 1 eV too narrow in ionic ones.", "The remaining notes are on the crystal's structure and ground state.", "The gap in r²SCAN+rVV10 is typically 20 to 30% too narrow, by our tests."], "values": {"refractive_index_at_long_wavelengths": 1.83, "electronic_permittivity": 3.35, "refractive_index_at_589_nm": 1.9, "refractive_index_at_589_nm_by_polarisation": {"across c": 1.78, "along c": 2.11}, "birefringence_at_long_wavelengths": 0.277, "birefringence_at_589_nm": 0.328, "abbe_number": null, "onset_of_direct_absorption_at_1_per_μm_eV": 2.78, "onset_above_band_gap_eV": 0.04, "onset_of_direct_absorption_at_10_per_μm_eV": 3.72, "direct_absorption_at_589_nm_per_μm": 0, "efficiency_of_an_ideal_solar_cell_0.5_μm_thick_by_direct_absorption_percent": 6.9}, "structure": {"cell": {"a": 5.039, "c": 10.597}, "sites": [["K", "2a", 0, 0, 0], ["K", "2c", "1/3", "2/3", 0.25], ["S", "4f", "1/3", "2/3", 0.6488]], "relaxed_in": "r²SCAN+rVV10", "starting_structure": "a calculated one from the Alexandria database"}, "ground_state": {"method": "r²SCAN+rVV10", "program": "dft", "energy_above_hull_meV_per_atom": 8, "magnetic_order": "none"}, "notes_on_the_results": {"notes": ["Every transition is moved up by 0.83 eV, which makes the least direct gap 2.74 eV, as in HSE06. That is also its band gap.", "The transition across r²SCAN+rVV10's least direct gap, at Γ, is weak: its Kane energy 2|p|²/m is 0.71 eV, as a mean over polarisations (1.1 across c and 0.00 along c). That is summed over the 2 transitions within about 0.03 eV of the lowest. No transition at that point up to 3.0 eV higher has a mean Kane energy of 1 eV.", "Some polarisation reaches 1 per μm at 2.76 eV, and at 3.16 eV all of them do, a spread of 0.40 eV. By axis, it is first reached at 2.76 eV across c and 3.16 eV along c.", "Up to 10 eV, the mean ε₂, smoothed by 0.1 eV, has peaks of 2.6 at 3.9 eV and 11 at 7.4 eV.", "The mean index rises by 0.0717 from 656 to 486 nm, for an Abbe number of 12.5, which doesn't count, since the crystal absorbs at or near those wavelengths.", "Sunlight (AM1.5G) offers 3.6 mA/cm² above the band gap of 2.74 eV, of which a film 500 nm thick on a mirror, with no reflection at its front, absorbs 3.1. With only the radiative loss of a perfect absorber with that gap, a film's efficiency would be 6.9%.", "The remaining notes are on the crystal's structure and ground state.", "The crystal lies 8 meV per atom above another structure of this formula, one from the Materials Project in space group P-62m."]}, "run_times": {"this_property": ["HSE06 single point with band energies (8 atoms, 75 k-points, bands at 5 k-points): 25 s on 16 vCPUs (Intel Xeon).", "r²SCAN+rVV10 single point with independent-particle optics (8 atoms, 108 k-points, 72 bands, k·p interpolation between the k-points): 35 s on 4 vCPUs (Intel Xeon).", "r²SCAN+rVV10 single point with independent-particle optics (8 atoms, 108 k-points, 1 k-point for the optics, 16 empty bands): 18 s on 4 vCPUs (Intel Xeon).", "Together these used 10 vCPU-minutes."]}}